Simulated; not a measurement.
{"formula": "Ti2Rh2SbAs", "space_group": "Pm", "property": "band gap", "method": {"name": "HSE06, without phonons or spin–orbit coupling, but for the values that name the coupling", "program": "dft", "known_error": "In our tests on 13 compounds of Ru, Rh or Os without moments, to which it gave under 2.3 eV, HSE06's gap was always wider than the measured one, by 0.35 eV on average."}, "notes": ["The change that spin–orbit coupling makes to the gap is from HSE06 made self-consistent with it.", "Coordinates of k are in the reciprocal axes of the conventional cell."], "structure": {"cell": {"a": 10.365, "b": 4.228, "c": 10.377, "beta": 109.5}, "sites": [["Ti", "1a", 0, 0, 0], ["Ti", "1a", 0.242, 0, 0.7521], ["Ti", "1a", 0.4932, 0, 0.4865], ["Ti", "1a", 0.7484, 0, 0.2462], ["Ti", "1b", 0.1203, 0.5, 0.363], ["Ti", "1b", 0.3678, 0.5, 0.1224], ["Ti", "1b", 0.6268, 0.5, 0.8768], ["Ti", "1b", 0.8684, 0.5, 0.6208], ["Rh", "1a", 0.2417, 0, 0.9986], ["Rh", "1a", 0.4967, 0, 0.7472], ["Rh", "1a", 0.7386, 0, 0.4892], ["Rh", "1a", 0.9984, 0, 0.2416], ["Rh", "1b", 0.1186, 0.5, 0.6287], ["Rh", "1b", 0.3684, 0.5, 0.3623], ["Rh", "1b", 0.6286, 0.5, 0.1279], ["Rh", "1b", 0.8779, 0.5, 0.8781], ["Sb", "1a", 0.4963, 0, 0.9988], ["Sb", "1a", 0.7474, 0, 0.7461], ["Sb", "1a", 0.9955, 0, 0.4949], ["Sb", "1b", 0.3691, 0.5, 0.6189], ["As", "1a", 0.2455, 0, 0.2447], ["As", "1b", 0.1212, 0.5, 0.8745], ["As", "1b", 0.6196, 0.5, 0.3692], ["As", "1b", 0.8733, 0.5, 0.1222]], "relaxed_in": "r²SCAN", "starting_structure": "a calculated one from the Open Quantum Materials Database"}, "values": {"band_gap_eV": 1.5, "gap_type": "indirect, but nearly direct", "valence_top_at": "Γ", "conduction_bottom_at": "zone-boundary point k = (0, 0.5, 0)", "least_direct_gap_eV": 1.52, "least_direct_gap_at": "Γ", "band_gap_with_spin_orbit_eV": 1.46, "least_direct_gap_with_spin_orbit_eV": 1.48}, "ground_state": {"method": "r²SCAN", "program": "dft", "energy_above_hull_meV_per_atom": 18, "band_gap_eV": 0.95, "band_gap_with_spin_orbit_eV": 0.91, "magnetic_order": "none"}, "run_times": {"this_property": ["HSE06 single point with band energies (24 atoms, 48 k-points, bands at 5 k-points): 76 s on 32 vCPUs (AMD EPYC).", "HSE06 single point (24 atoms, 12 k-points): 32 s on 16 vCPUs (AMD EPYC).", "HSE06+SOC single point (24 atoms, 12 k-points): 3.0 min on 32 vCPUs (AMD EPYC).", "Together these used 2.4 vCPU-hours."]}}